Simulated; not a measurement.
{"formula": "VWMo6", "space_group": "Cmmm", "property": "Bader charges", "method": {"name": "r²SCAN, with Bader's analysis of the density", "program": "our DFT code", "known_error": "In our tests on over 100 crystals, our DFT code's and VASP's mean charges of an element differed by 0.01 e in the median, and by about 0.3 e at most, in perchlorates, where our DFT code's match a calculation with all the electrons."}, "notes": ["Sites are numbered by element in the order of the structure's list, and are given only where an element's atoms differ by 0.05 e or more.", "A Bader charge is not an oxidation state: in a salt it's usually smaller, and in an alloy it also counts how the atoms share the space.", "Our own script averages the atoms' charges, and gives any maximum of the density on a bond between two like atoms of a non-metal or metalloid to those atoms.", "Electrons between the atoms, as in an electride, count as an atom's unless the density has a maximum there.", "The values leave out spin–orbit coupling."], "structure": {"cell": {"a": 6.268, "b": 8.863, "c": 4.427}, "sites": [["V", "2a", 0, 0, 0], ["W", "2b", 0.5, 0, 0], ["Mo", "4e", 0.25, 0.25, 0], ["Mo", "4h", 0.2473, 0, 0.5], ["Mo", "4j", 0, 0.2487, 0.5]], "relaxed_in": "r²SCAN", "starting_structure": "a calculated one from the Alexandria database"}, "values": {"mean_charges_e": {"V": 0.79, "W": -0.25, "Mo": -0.09}, "charges_of_unlike_sites_e": {"Mo1": -0.13, "Mo2": -0.12, "Mo3": -0.02}, "mean_basin_volumes_Å3": {"V": 10.7, "W": 17.1, "Mo": 15.9}}, "ground_state": {"method": "r²SCAN", "program": "our DFT code", "energy_above_hull_meV_per_atom": 2, "magnetic_order": "none"}, "run_times": {"this_property": ["Our DFT code, r²SCAN single point with Bader charges (8 atoms, 720 k-points): 48 s on 4 vCPUs (AMD EPYC)."]}}